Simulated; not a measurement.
{"formula": "Cd3BeTe4", "space_group": "P-43m", "property": "second-order optical susceptibility", "method": {"name": "r²SCAN perturbation theory to third order, for the electrons at low frequency with the ions held, on the structure from r²SCAN+rVV10", "program": "The DFT code, with our own scripts for the figures over directions", "known_error": "In our tests on 17 crystals with gaps over 1.5 eV in r²SCAN, a main entry was typically 15% from the one measured with infrared light and at worst 3 times it, in NaNO₂, and small entries were far rougher."}, "notes": ["The response has local fields but no excitons, and keeps r²SCAN's own gap, which is about 1.8 eV on its k-mesh, though a mesh can miss the band edges.", "d is half of χ⁽²⁾, in Voigt's notation with x, y and z along a, b and c. Symmetry, and Kleinman's at low frequency, gives the entries that aren't listed, and all change sign in the inverted crystal.", "A powder's d is Kurtz and Perry's root mean square over orientations, which ignores phase matching. The largest d is a size, without its sign.", "A direction in square brackets is a lattice vector's.", "The values leave out spin–orbit coupling.", "The remaining notes are on the crystal's structure and ground state.", "The gap in r²SCAN+rVV10 is typically 20 to 30% too narrow, by our tests.", "With spin–orbit coupling a gap in r²SCAN+rVV10 is usually too narrow, so it needn't be nearer the real one than the gap without."], "values": {"powder_d_pm_per_V": 36.0, "largest_d_with_pump_and_harmonic_polarised_alike_pm_per_V": 49.2, "light_polarised_for_that_d": "along [111]", "d_pm_per_V": {"d14": 42.6}, "refractive_index": 2.723, "miller_ratio_pm_per_V": 0.136}, "structure": {"cell": {"a": 6.294}, "sites": [["Cd", "3c", 0, 0.5, 0.5], ["Be", "1a", 0, 0, 0], ["Te", "4e", 0.2278, 0.2278, 0.2278]], "relaxed_in": "r²SCAN+rVV10", "starting_structure": "a calculated one, made by putting other elements into a structure from the Materials Project or the Crystallography Open Database and relaxing it with the learned potential PET-OMat"}, "ground_state": {"method": "r²SCAN+rVV10", "program": "dft", "energy_above_hull_meV_per_atom": 30, "magnetic_order": "none"}, "notes_on_the_results": {"notes": ["Miller's ratio is the powder's d over the cube of the mean linear susceptibility. The run bounds its own numerical error at 0.03 pm/V in an entry of d."]}, "run_times": {"this_property": ["r²SCAN DFPT Raman tensors and χ⁽²⁾ with their ground state (8 atoms, 4×4×4 k-mesh, 7×7×7 k-mesh for the density and further k-points of its own for the field's response): 1.8 min on 16 vCPUs (AMD EPYC)."]}}